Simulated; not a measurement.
{"formula": "HfNiAl", "space_group": "P-62m", "property": "vacancy", "of": {"defect": "Ni vacancy", "site": ["Ni", "1a", 0, 0, 0], "charge": 0}, "method": {"name": "r²SCAN supercell, relaxed in a fixed cell", "program": "dft", "known_error": "In 25 pure metals the vacancy's energy was 0.3 eV from the measured one on average and up to 1.1 eV off; no alloy or metallic compound was checked, and of magnetic compounds only two oxides, whose O vacancies were 0.3 and 0.9 eV too high."}, "notes": ["It is in a supercell of 54 atoms that repeats every 9.7 Å.", "In the compound the chemical potential of Ni is at most its element's, and wherever it is lower, the vacancy costs less by as much.", "An element's sites are numbered in the order in which the structure lists them.", "The values leave out spin–orbit coupling."], "values": {"formation_energy_with_its_atom_put_in_its_element_eV": 1.74, "the_same_with_no_atom_moved_eV": 2.18, "element_as": "ferromagnetic fcc Ni (space group Fm-3m)", "change_of_net_moment_muB": 0.0}, "structure": {"cell": {"a": 6.837, "c": 3.43}, "sites": [["Hf", "3f", 0.4084, 0, 0], ["Ni", "1a", 0, 0, 0], ["Ni", "2d", "1/3", "2/3", 0.5], ["Al", "3g", 0.7504, 0, 0.5]], "relaxed_in": "r²SCAN", "starting_structure": "a calculated one from the Materials Project"}, "ground_state": {"method": "r²SCAN", "program": "dft", "energy_above_hull_meV_per_atom": 0, "magnetic_order": "none"}, "notes_on_the_results": {"notes": ["Of the sites that DFT relaxed, the cheapest is Ni1.", "Relaxing moves the nearest atoms: 6 Al by 0.14 Å inwards on average; 3 Hf by 0.19 Å outwards.", "A learned potential (PET-OMat) gave DFT its first guesses, and found no other low minimum by pushing the atoms around this vacancy. Also relaxed: Ni2, 0.74 eV higher (its largest move is Ni's 0.15 Å). That comparison is only on the relaxation's coarser k-points."]}, "run_times": {"this_property": ["The learned potential PET-OMat, relaxations of a supercell with a vacancy (53 atoms, 2 defect positions): 41 s on 16 vCPUs (AMD EPYC).", "r²SCAN relaxation in a fixed cell, 3 runs (3×3×3 k-mesh): from 40 s (53 atoms, 5 steps) to 76 s (54 atoms, 5 steps) on 16 vCPUs (Intel Xeon), summing to 2.7 min.", "r²SCAN single point, 8 runs: from 35 s (53 atoms, 3×3×3 k-mesh) to 2.5 min (53 atoms, 175 k-points) on 16 vCPUs, summing to 12 min.", "r²SCAN single point (9 atoms, 162 k-points): 19 s on 4 vCPUs (Intel Xeon).", "Together these used 4.1 vCPU-hours.", "Its runs, timed or not, include those on the perfect crystal, but not any shared ones behind its element's energy."]}}